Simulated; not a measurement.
{"formula": "KN2SO2F5", "space_group": "P2_1/m", "property": "orbital make-up of the electronic states", "method": {"name": "r²SCAN+rVV10, with Löwdin's projections of the states", "program": "our DFT code", "known_error": "In our tests on 61 crystals, our DFT code and VASP agreed within 0.05 eV on a centre and 1 point on a share nine times in ten, but another choice of orbitals often changes a share by 10 to 60% of itself, and typically moves a centre by 0.1 eV, or by 0.3 for an early metal's d and 0.7 for a metal's p."}, "notes": ["Our DFT code projects the states on free atoms' orbitals, made orthogonal by Löwdin's method, and our own script averages over energy, so counts and shares are approximate.", "A shell's centre is the mean energy of the middle 80% of its filled states, over all its element's atoms, and its marks are the means around their 10% and 90% points. Its count includes its share of the bonds, so a formally empty shell has one too.", "Energies are from the valence-band top, and states are counted down to −12 eV, or −17 for K 3p. A shell may have gaps between its marks, so its centre is a mean and needn't be a level. Weight in a distant band can pull a mark far out, and the centre too.", "The shares of the highest filled and the lowest empty state are means over any states that are degenerate with them. Those within 0.3 eV can differ, since a flatter band nearby can outweigh that state.", "The rest of the states lies in shells that aren't named, such as most elements' outer s, or in no orbital, as between the atoms. Most metals' empty p shells aren't projected on, so their neighbours' counts and shares take in part of that weight.", "The remaining notes are on the crystal's structure and ground state.", "The gap in r²SCAN+rVV10 is typically 20 to 30% too narrow, by our tests."], "caution": "Some of these results are doubtful; see the notes after them.", "structure": {"cell": {"a": 5.091, "b": 5.287, "c": 10.544, "beta": 101.68}, "sites": [["K", "2e", 0.0386, 0.25, 0.1545], ["N", "2e", 0.297, 0.25, 0.8305], ["N", "2e", 0.515, 0.25, 0.9227], ["S", "2e", 0.3283, 0.25, 0.6729], ["O", "2e", 0.4705, 0.25, 0.0352], ["O", "2e", 0.7504, 0.25, 0.9053], ["F", "2e", 0.3313, 0.25, 0.5224], ["F", "4f", 0.0993, 0.0368, 0.643], ["F", "4f", 0.4471, 0.5318, 0.3118]], "relaxed_in": "r²SCAN+rVV10", "starting_structure": "a measured one from the Crystallography Open Database"}, "values": {"filled_shells": {"K 3p": {"electrons_per_atom": 6.0, "centre_eV": -11.16, "lower_mark_eV": -11.3, "upper_mark_eV": -10.8}, "N 2p": {"electrons_per_atom": 2.7, "centre_eV": -4.2, "lower_mark_eV": -8.8, "upper_mark_eV": -0.4}, "S 3p": {"electrons_per_atom": 1.3, "centre_eV": -9.77, "lower_mark_eV": -10.8, "upper_mark_eV": -7.6}, "O 2p": {"electrons_per_atom": 4.5, "centre_eV": -2.54, "lower_mark_eV": -7.7, "upper_mark_eV": -0.1}, "F 2p": {"electrons_per_atom": 5.3, "centre_eV": -5.18, "lower_mark_eV": -8.7, "upper_mark_eV": -3.3}}, "shares_within_0.3_eV_of_the_valence_band_top_percent": {"O 2p": 79, "N 2p": 13, "F 2p": 3, "S 3p": 1, "the rest": 4}, "shares_within_0.3_eV_of_the_conduction_band_bottom_percent": {"N 2p": 48, "O 2p": 31, "F 2p": 6, "S 3p": 2, "the rest": 12}, "shares_of_the_highest_filled_state_percent": {"O 2p": 79, "N 2p": 13, "F 2p": 3, "S 3p": 1, "the rest": 4}, "shares_of_the_lowest_empty_state_percent": {"N 2p": 48, "O 2p": 31, "F 2p": 5, "S 3p": 2, "the rest": 14}}, "ground_state": {"method": "r²SCAN+rVV10", "program": "our DFT code", "energy_above_hull_meV_per_atom": 296, "magnetic_order": "none"}, "notes_on_the_results": {"notes": ["What a shell has below the lowest energy that is counted, as in the 2s bands of N, O and F, is left out, so its count can be short. That limit may run through a band here, so the marks and centres of S 3p may depend on it.", "The highest energy at which K 3p holds most of the states is −11.06 eV, and the next band begins 0.30 eV above that."]}, "run_times": {"this_property": ["Our DFT code, r²SCAN+rVV10 single point with density of states (22 atoms, 75 k-points, 726-point k-mesh for the density of states): 48 s on 16 vCPUs (AMD EPYC)."]}}